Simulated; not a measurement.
{"formula": "CuFeRhS4", "space_group": "P4_122", "property": "refractive index and optical absorption", "method": {"name": "r²SCAN by independent particles, moved to HSE06's gap, without excitons, local fields, phonons or spin–orbit coupling", "program": "dft", "known_error": "We have no test on magnets, and in our tests on 54 other crystals with direct gaps over 1.2 eV, it missed the refractive index measured below the gap by 3% on average."}, "notes": ["In a magnet one shift for all transitions is crude, and those within an ion's own shell, which colour many such crystals, are missing.", "HSE06 can open a false gap in a magnetic chalcogenide, pnictide or intermetallic compound of V, Cr, Fe, Co or Ni that is really a metal, or make a real gap far too wide: in one of our tests three times the measured one.", "The onsets share the error of HSE06's gap. In our tests on 44 magnetic insulators of 3d metals, HSE06 missed the measured gap, mostly an edge of absorption, by 0.7 eV on average, and was usually too wide.", "Coordinates of k are in the reciprocal axes of the conventional cell.", "The remaining notes are on the crystal's structure and ground state.", "r²SCAN's large moments can open a gap in a chalcogenide or pnictide of Fe, Co or Ni that is really a metal, as FeSe is, though a real gap may also be over twice as wide.", "r²SCAN can choose the wrong magnetic order, or give one to a crystal that really has none."], "caution": "Some of these results are doubtful; see the notes after them.", "values": {"refractive_index_at_long_wavelengths": 5.01, "electronic_permittivity": 25.1, "refractive_index_at_589_nm": 3.76, "refractive_index_at_589_nm_by_polarisation": {"across c": 3.8, "along c": 3.66}, "birefringence_at_long_wavelengths": 0.102, "birefringence_at_589_nm": 0.14, "abbe_number": null, "onset_of_direct_absorption_at_1_per_μm_eV": 0.54, "onset_above_band_gap_eV": 0.36, "onset_of_direct_absorption_at_10_per_μm_eV": 0.71, "direct_absorption_at_589_nm_per_μm": 33, "efficiency_of_an_ideal_solar_cell_0.5_μm_thick_by_direct_absorption_percent": 1.1}, "structure": {"cell": {"a": 6.868, "c": 9.714}, "sites": [["Cu", "4c", 0.2533, 0.2533, 0.375], ["Fe", "4a", 0, 0.2478, 0], ["Rh", "4b", 0.5, 0.2434, 0], ["S", "8d", 0.0126, 0.2439, 0.7625], ["S", "8d", 0.246, 0.476, 0.9928]], "relaxed_in": "r²SCAN", "starting_structure": "a calculated one from the Open Quantum Materials Database"}, "ground_state": {"method": "r²SCAN", "program": "dft", "energy_above_hull_meV_per_atom": 31, "magnetic_order": "antiferromagnetic"}, "notes_on_the_results": {"notes": ["Every transition is moved up by 0.24 eV, which makes the least direct gap 0.50 eV, as in HSE06. The band gap in HSE06 is 0.19 eV, and without phonons nothing is absorbed between the two.", "The transition across r²SCAN's least direct gap, at a point near k = (0.5, 0.43, 0.01), is weak: its Kane energy 2|p|²/m is 0.05 eV, as a mean over polarisations (0.07 across c and 0.02 along c). The first transition at that point whose mean Kane energy is 1 eV or more lies 2.35 eV higher.", "The polarisations' onsets lie close together: their spread, from where one reaches 1 per μm to where all do, is 0.04 eV.", "Up to 8 eV, the mean ε₂, smoothed by 0.1 eV, has peaks of 27 at 0.8 eV, 17 at 3.0 eV and 5.6 at 6.3 eV.", "Light of 589 nm lies above the direct gap, so the index there is the real part of a complex one, which we haven't tested and which can change fast with the wavelength. The mean index rises by 0.1535 from 656 to 486 nm, for an Abbe number of 17.9, which doesn't count, since the crystal absorbs at or near those wavelengths.", "Sunlight (AM1.5G) offers 69.0 mA/cm² above the band gap of 0.19 eV, of which a film 500 nm thick on a mirror, with no reflection at its front, absorbs 65.4 by direct transitions. With only the radiative loss of a perfect absorber with that gap, a film's efficiency would be 1.1%."]}, "run_times": {"this_property": ["HSE06 single point with band energies, 3 runs (28 atoms, 3×3×3 k-mesh, spin-polarised): from 2.7 min (bands at 7 k-points) to 4.2 min (bands at 5 k-points) on 32 vCPUs (Intel Xeon), summing to 10 min.", "PBEsol+U single point, 6 runs (28 atoms, 8 k-points, spin-polarised): 28 to 64 s each on 4 vCPUs (Intel Xeon), summing to 4.6 min.", "PBEsol+U search for the lowest filling of the orbitals (28 atoms, 8 k-points, spin-polarised, light settings): 4.3 min on 4 vCPUs (Intel Xeon).", "r²SCAN single point with independent-particle optics (28 atoms, 96 k-points, 48-point k-mesh for the optics, 285 bands, k·p interpolation between the k-points, spin-polarised): 3.5 min on 16 vCPUs (Intel Xeon).", "r²SCAN single point with independent-particle optics (28 atoms, 96 k-points, 1 k-point for the optics, 73 empty bands, spin-polarised): 5.6 min on 16 vCPUs (Intel Xeon).", "Together these used 8.5 vCPU-hours."]}}